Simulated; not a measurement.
{"subject": "A step of wet etching: the Si–N bond of Si(NH₂)₂(OH)–NHSiH₃, attacked in water by water, helped by H₂SO₄, with 3 further water molecules", "context": "The cluster is a free molecule that stands for one site of silicon nitride, with no lattice to hold it. The etchant is met in hot sulfuric acid. Clusters and etchants are crossed systematically, so this needn't be a workable etch, and one step's rate isn't a film's etch rate.", "cluster_smiles": "N[Si:1](N)(O)[NH:2][SiH3]", "etchant_smiles": "[OH2:3].OS(O)(=O)=O", "numbered_atoms": "1 is the centre, 2 leaves it, and 3 or an atom like it attacks. Protons on N, O, S and halogens are free to move, so the names are of the starting forms.", "total_charge": 0, "method": {"search": "A learned potential (OrbMol-v2), with a correction for the solvent that we fitted to DFT, searched at random for the complexes, intermediates and saddles, with protons passing directly or by way of the other molecules. It kept only paths on which the named etchant breaks the named bond, though a water may bind the centre too, and which leave the cluster's other bonds whole. So an attack by another of the molecules, on another bond or on a capping group may be faster. Most of that search ran on a quicker network that we taught to copy the potential, which then refined the lowest. All structures are closed shells, so no path by way of radicals, or of the solid's own electrons and holes, was searched.", "structures_and_vibrations": "B3LYP-D4 in PySCF, in a C-PCM continuum of water with SMD's radii (but at least 2 Å for metals), then converged the lowest candidates, followed each saddle downhill to both its ends by relaxations in short steps, and gave the vibrations, by differences of its forces. Its basis is def2-SVP on H to F, and def2-TZVP on heavier atoms without the main groups' f functions, with diffuse functions on N, chalcogens and halogens. Every structure, vibration and energy here is from DFT or beyond. ", "energies": "Final energies are single points by PySCF, in the def2-TZVPD basis with density fitting, in SMD's continuum of water at 25 °C, with SMD18's radii for Br and I and at least 2 Å for each metal. Elements past Kr have def2's scalar-relativistic core potentials, and there is no other relativity, no spin–orbit coupling and no counterpoise correction. The second continuum is C-PCM, with 1.2 times the van der Waals radii (1.32 Å for H, and at least 2.4 Å for metals) and no surface tensions. The values in a vacuum are on the same structures. There most ions with two or more negative charges don't bind their last electrons, which only the basis holds in. CCSD(T) is a composite estimate of its basis limit in a vacuum, with ωB97M-V's solvation energy added: Hartree–Fock in quadruple zeta, MP2's correlation extrapolated from triple and quadruple zeta (both by PySCF), and Psi4's DLPNO-CCSD(T) less its local MP2 in triple zeta, with its normal cut-offs, but for a tight one on pairs and looser ones on triples. The bases are jun-cc-pV(n+d)Z for H, B to F and Al to Cl, cc-pwCVnZ for the d block, and aug-cc-pwCVnZ less its highest diffuse shell for the heavier p block, with core potentials from Cu on. The d block's outer cores and the heavier p block's d shells are correlated, and other cores are frozen. On 14 small reactions of ours, the local approximation was 0.014 eV (0.6% of their mean size) from canonical CCSD(T) on average, and at most 0.04 eV (3%), and bound every complex a little too weakly.", "charges_and_bond_orders": "Charges, Wiberg's bond orders (both in intrinsic atomic orbitals) and frontier levels are ωB97M-V's in SMD. Atoms are numbered by their lines in that point's own structure, and angles are in degrees.", "free_energies": "A free energy adds to each method's energy the zero-point and thermal terms of a rigid rotor and harmonic oscillator, with Grimme's free-rotor entropy for soft modes, at 1 mol/L. Each state is the lowest arrangement that was found for it, with no symmetry number or entropy of conformers, so values are for one bond. Changes of conformer and of hydrogen bonds, the moves of protons away from an intermediate's centre or within the reactants' and products' complexes, and a metal's uptake of water are all taken to be fast.", "barriers_and_rates": "The barrier is the largest rise in free energy along the path, from the separate reactants, their complex, or any intermediate that is reached before that rise's top. B3LYP-D4, with estimated thermal terms, judges which minima off the path are so reached. But where such a minimum seemed deep enough to raise the barrier, and its way in lay within about 30 kJ/mol of that top, ωB97M-V at 25 °C settles it for all methods. Every method's barrier is along the path that is lowest by ωB97M-V, which needn't be its own lowest. Rates are Eyring's, with no tunnelling or recrossing. The continuum is that of pure water at 25 °C at every temperature, which is a rough stand-in for a hot or concentrated bath, and its own entropy is counted in the energy. Bringing molecules together costs a gas's entropy here, so a barrier from the separate reactants probably grows too fast with temperature, by roughly 15 kJ/mol in 100 K, and these rates give no reliable activation energy. One sort of minimum off the path doesn't count towards the barrier: one with another of the molecules on its centre, if breaking the named bond from there was found to be clearly easier than returning to the path."}, "known_errors": "These calculations missed their check against measurements, in every method. On 31 measured rates of molecules in water, ωB97M-V's barriers are 13 kJ/mol (17%) off on average, which is over a hundredfold in rate. It orders 49 of 53 clearly different pairs of molecules' rates rightly, but its differences are about as far off as the measured ones are large. Against 19 etch rates of Si, Ge and their compounds, each taken as one site's barrier, it's 27 kJ/mol (30%) off, and orders only 16 of 21 clear pairs rightly, so it doesn't predict selectivities. Its 22 activation energies are 30 kJ/mol (51%) too low on average. No molecule tested an oxidation, fluoride's attack on Si, or any bond of Si or Ge but Si–O, and nothing tested HfO₂, ZrO₂, a low-k film or any III–V compound but AlN. For Si–N bonds, ωB97M-V's barriers are 38 kJ/mol (40%) too low on average against six etch rates of silicon nitride, and they wrongly make it faster than silica in dilute HF. Water's own path also runs in such a bath, so a barrier above water's doesn't mean that this etchant slows the step. In our own tests, three new searches in place of the one, with an earlier and less thorough way of following them up, moved 102 barriers by 4 kJ/mol (6%) on average, 13 of them by over 10, and by at most 26. Converging and vibrating the structures again in a triple-zeta basis on every atom moved 21 smaller cases' barriers by 1.2 kJ/mol (1.4%) on average, and by at most 4. The forces leave out the grid's response. Adding it, on a finer grid, moved 34 structures' free energies by 0.3 kJ/mol on average (0.4% of a typical barrier), and by at most 3.", "separate_reactants": {"about": "The zero of every level is the cluster alone at 1 mol/L, and the etchant together with its waters at 1 mol/L, each in the continuum. That leaves out the coming together of HSO₄⁻ and H₃O⁺ from a dilute bath, whose free energy is +13 kJ/mol by ωB97M-V at 1 mol/L, from three waters round each.", "cluster": {"centre": "Si2", "centre's_charge": 1.8, "centre's_neighbours": [{"atoms": "Si2–N5", "group": "NH(Si), which leaves", "length_ang": 1.723, "bond_order": 0.75, "charge": -1.21, "hydrogen_bonds_accepted": 0}, {"atoms": "Si2–N1", "group": "NH₂", "length_ang": 1.705, "bond_order": 0.84, "charge": -1.05, "hydrogen_bonds_accepted": 0, "angle_from_the_leaving_atom": 107}, {"atoms": "Si2–N3", "group": "NH₂", "length_ang": 1.713, "bond_order": 0.81, "charge": -1.06, "hydrogen_bonds_accepted": 0, "angle_from_the_leaving_atom": 121}, {"atoms": "Si2–O4", "group": "OH", "length_ang": 1.667, "bond_order": 0.7, "charge": -0.92, "hydrogen_bonds_accepted": 0, "angle_from_the_leaving_atom": 100}], "highest_filled_eV": -9.376, "lowest_empty_eV": 0.776}, "etchant_with_its_waters": {"molecules": "HSO₄⁻ + H₃O⁺ + 3 H₂O", "highest_filled_eV": -10.392}}, "mechanism": "associative: the centre takes a new group, and the bond breaks afterwards", "lowest_path_found": [{"point": "the reactants' complex", "molecules": "Si₂H₁₁N₃O²⁺ + SO₄²⁻ + 4 H₂O", "free_energy_at_25_C_kJ_per_mol": {"ωB97M-V": -22.6, "PBE0-D3(BJ)": -36.1, "r²SCAN-D4": -32.2, "LC-ωPBE-D3(BJ)": -31.1, "ωB97M-V in C-PCM": -25.0}, "energy_without_thermal_terms_by_ωB97M-V_kJ_per_mol": -92.5, "centre": "Si2", "centre's_charge": 1.87, "centre's_neighbours": [{"atoms": "Si2–N5", "group": "NH(Si), which leaves", "length_ang": 1.677, "bond_order": 0.89, "charge": -1.19, "hydrogen_bonds_accepted": 0}, {"atoms": "Si2–N1", "group": "NH₃", "length_ang": 1.807, "bond_order": 0.59, "charge": -0.83, "hydrogen_bonds_accepted": 0, "angle_from_the_leaving_atom": 113}, {"atoms": "Si2–N3", "group": "NH₃", "length_ang": 1.805, "bond_order": 0.6, "charge": -0.82, "hydrogen_bonds_accepted": 0, "angle_from_the_leaving_atom": 109}, {"atoms": "Si2–O4", "group": "OH", "length_ang": 1.594, "bond_order": 0.9, "charge": -0.92, "hydrogen_bonds_accepted": 0, "angle_from_the_leaving_atom": 114}]}, {"point": "saddle 1", "what": "Between the two ends of its descents, Si2–O13 forms.", "unstable_mode_per_cm": "90i", "that_mode_mostly_changes": ["Si2–O13"], "free_energy_at_25_C_kJ_per_mol": {"ωB97M-V": -20.7, "PBE0-D3(BJ)": -21.3, "r²SCAN-D4": -22.1, "LC-ωPBE-D3(BJ)": -24.2, "ωB97M-V in C-PCM": -22.4}, "energy_without_thermal_terms_by_ωB97M-V_kJ_per_mol": -96.1, "centre": "Si2", "centre's_charge": 1.82, "centre's_neighbours": [{"atoms": "Si2–N5", "group": "NH(Si), which leaves", "length_ang": 1.682, "bond_order": 0.89, "charge": -1.18, "hydrogen_bonds_accepted": 0}, {"atoms": "Si2–N1", "group": "NH₃", "length_ang": 1.854, "bond_order": 0.56, "charge": -0.79, "hydrogen_bonds_accepted": 0, "angle_from_the_leaving_atom": 103}, {"atoms": "Si2–N3", "group": "NH₃", "length_ang": 1.819, "bond_order": 0.59, "charge": -0.81, "hydrogen_bonds_accepted": 0, "angle_from_the_leaving_atom": 116}, {"atoms": "Si2–O4", "group": "OH", "length_ang": 1.603, "bond_order": 0.85, "charge": -0.92, "hydrogen_bonds_accepted": 0, "angle_from_the_leaving_atom": 120}, {"atoms": "Si2–O13", "group": "OH₂", "length_ang": 2.477, "bond_order": 0.15, "charge": -0.76, "hydrogen_bonds_accepted": 0, "angle_from_the_leaving_atom": 84}]}, {"point": "intermediate 1", "what": "an adduct", "molecules": "Si₂H₁₃N₃O₂²⁺ + SO₄²⁻ + 3 H₂O", "free_energy_at_25_C_kJ_per_mol": {"ωB97M-V": -52.4, "PBE0-D3(BJ)": -56.4, "r²SCAN-D4": -59.3, "LC-ωPBE-D3(BJ)": -60.0, "ωB97M-V in C-PCM": -47.8}, "energy_without_thermal_terms_by_ωB97M-V_kJ_per_mol": -137.2, "centre": "Si2", "centre's_charge": 1.79, "centre's_neighbours": [{"atoms": "Si2–N5", "group": "NH(Si), which leaves", "length_ang": 1.709, "bond_order": 0.83, "charge": -1.18, "hydrogen_bonds_accepted": 0}, {"atoms": "Si2–N1", "group": "NH₃", "length_ang": 1.959, "bond_order": 0.46, "charge": -0.77, "hydrogen_bonds_accepted": 0, "angle_from_the_leaving_atom": 92}, {"atoms": "Si2–N3", "group": "NH₃", "length_ang": 1.844, "bond_order": 0.55, "charge": -0.81, "hydrogen_bonds_accepted": 0, "angle_from_the_leaving_atom": 117}, {"atoms": "Si2–O4", "group": "OH", "length_ang": 1.64, "bond_order": 0.79, "charge": -0.92, "hydrogen_bonds_accepted": 0, "angle_from_the_leaving_atom": 129}, {"atoms": "Si2–O7", "group": "OH₂", "length_ang": 1.843, "bond_order": 0.46, "charge": -0.72, "hydrogen_bonds_accepted": 0, "angle_from_the_leaving_atom": 90}]}, {"point": "saddle 2", "what": "Between the two ends of its descents, H25 moves from O7 to O11.", "unstable_mode_per_cm": "696i", "that_mode_mostly_changes": ["O7–H25", "O11–H25"], "free_energy_at_25_C_kJ_per_mol": {"ωB97M-V": -61.4, "PBE0-D3(BJ)": -65.3, "r²SCAN-D4": -70.1, "LC-ωPBE-D3(BJ)": -68.5, "ωB97M-V in C-PCM": -60.9}, "energy_without_thermal_terms_by_ωB97M-V_kJ_per_mol": -136.2, "note": "By ωB97M-V, with the thermal terms, it lies under a neighbouring minimum, and so is no barrier from that side.", "centre": "Si2", "centre's_charge": 1.79, "centre's_neighbours": [{"atoms": "Si2–N5", "group": "NH(Si), which leaves", "length_ang": 1.715, "bond_order": 0.81, "charge": -1.18, "hydrogen_bonds_accepted": 0}, {"atoms": "Si2–N1", "group": "NH₃", "length_ang": 1.984, "bond_order": 0.44, "charge": -0.77, "hydrogen_bonds_accepted": 0, "angle_from_the_leaving_atom": 90}, {"atoms": "Si2–N3", "group": "NH₃", "length_ang": 1.855, "bond_order": 0.54, "charge": -0.8, "hydrogen_bonds_accepted": 0, "angle_from_the_leaving_atom": 117}, {"atoms": "Si2–O4", "group": "OH", "length_ang": 1.648, "bond_order": 0.78, "charge": -0.92, "hydrogen_bonds_accepted": 0, "angle_from_the_leaving_atom": 128}, {"atoms": "Si2–O7", "group": "OH", "length_ang": 1.784, "bond_order": 0.52, "charge": -0.79, "hydrogen_bonds_accepted": 1, "angle_from_the_leaving_atom": 92}], "other_changing_bonds": [{"atoms": "O7–H25", "length_ang": 1.207, "bond_order": 0.41}, {"atoms": "O11–H25", "length_ang": 1.204, "bond_order": 0.43}]}, {"point": "intermediate 2", "what": "an adduct", "molecules": "Si₂H₁₂N₃O₂⁺ + HSO₄⁻ + 3 H₂O", "free_energy_at_25_C_kJ_per_mol": {"ωB97M-V": -82.3, "PBE0-D3(BJ)": -82.1, "r²SCAN-D4": -86.4, "LC-ωPBE-D3(BJ)": -86.5, "ωB97M-V in C-PCM": -87.0}, "energy_without_thermal_terms_by_ωB97M-V_kJ_per_mol": -161.7, "centre": "Si2", "centre's_charge": 1.79, "centre's_neighbours": [{"atoms": "Si2–N5", "group": "NH(Si), which leaves", "length_ang": 1.722, "bond_order": 0.77, "charge": -1.2, "hydrogen_bonds_accepted": 0}, {"atoms": "Si2–N1", "group": "NH₃", "length_ang": 1.99, "bond_order": 0.43, "charge": -0.76, "hydrogen_bonds_accepted": 0, "angle_from_the_leaving_atom": 93}, {"atoms": "Si2–N3", "group": "NH₃", "length_ang": 1.949, "bond_order": 0.46, "charge": -0.77, "hydrogen_bonds_accepted": 0, "angle_from_the_leaving_atom": 92}, {"atoms": "Si2–O4", "group": "OH", "length_ang": 1.667, "bond_order": 0.72, "charge": -0.91, "hydrogen_bonds_accepted": 0, "angle_from_the_leaving_atom": 121}, {"atoms": "Si2–O7", "group": "OH", "length_ang": 1.665, "bond_order": 0.71, "charge": -0.91, "hydrogen_bonds_accepted": 1, "angle_from_the_leaving_atom": 119}]}, {"point": "saddle 3", "what": "Between the two ends of its descents, H21 moves from O15 to N5.", "unstable_mode_per_cm": "985i", "that_mode_mostly_changes": ["N5–H21", "O15–H21"], "free_energy_at_25_C_kJ_per_mol": {"ωB97M-V": -53.5, "PBE0-D3(BJ)": -64.4, "r²SCAN-D4": -70.7, "LC-ωPBE-D3(BJ)": -66.5, "ωB97M-V in C-PCM": -41.8}, "energy_without_thermal_terms_by_ωB97M-V_kJ_per_mol": -137.1, "centre": "Si2", "centre's_charge": 1.8, "centre's_neighbours": [{"atoms": "Si2–N5", "group": "NH(Si), which leaves", "length_ang": 1.807, "bond_order": 0.61, "charge": -1.06, "hydrogen_bonds_accepted": 1}, {"atoms": "Si2–N1", "group": "NH₃", "length_ang": 1.949, "bond_order": 0.46, "charge": -0.76, "hydrogen_bonds_accepted": 0, "angle_from_the_leaving_atom": 90}, {"atoms": "Si2–N3", "group": "NH₃", "length_ang": 1.949, "bond_order": 0.48, "charge": -0.78, "hydrogen_bonds_accepted": 0, "angle_from_the_leaving_atom": 90}, {"atoms": "Si2–O4", "group": "OH", "length_ang": 1.654, "bond_order": 0.75, "charge": -0.9, "hydrogen_bonds_accepted": 0, "angle_from_the_leaving_atom": 116}, {"atoms": "Si2–O7", "group": "OH", "length_ang": 1.64, "bond_order": 0.78, "charge": -0.91, "hydrogen_bonds_accepted": 1, "angle_from_the_leaving_atom": 118}], "other_changing_bonds": [{"atoms": "N5–H21", "length_ang": 1.289, "bond_order": 0.43}, {"atoms": "O15–H21", "length_ang": 1.233, "bond_order": 0.41}]}, {"point": "intermediate 3", "what": "an adduct", "molecules": "Si₂H₁₃N₃O₂²⁺ + SO₄²⁻ + 3 H₂O", "free_energy_at_25_C_kJ_per_mol": {"ωB97M-V": -68.4, "PBE0-D3(BJ)": -70.7, "r²SCAN-D4": -73.3, "LC-ωPBE-D3(BJ)": -77.2, "ωB97M-V in C-PCM": -64.1}, "energy_without_thermal_terms_by_ωB97M-V_kJ_per_mol": -154.4, "centre": "Si2", "centre's_charge": 1.81, "centre's_neighbours": [{"atoms": "Si2–N5", "group": "NH₂(Si), which leaves", "length_ang": 1.843, "bond_order": 0.56, "charge": -0.98, "hydrogen_bonds_accepted": 0}, {"atoms": "Si2–N1", "group": "NH₃", "length_ang": 1.94, "bond_order": 0.48, "charge": -0.77, "hydrogen_bonds_accepted": 0, "angle_from_the_leaving_atom": 90}, {"atoms": "Si2–N3", "group": "NH₃", "length_ang": 1.947, "bond_order": 0.47, "charge": -0.77, "hydrogen_bonds_accepted": 0, "angle_from_the_leaving_atom": 89}, {"atoms": "Si2–O4", "group": "OH", "length_ang": 1.648, "bond_order": 0.76, "charge": -0.89, "hydrogen_bonds_accepted": 0, "angle_from_the_leaving_atom": 115}, {"atoms": "Si2–O7", "group": "OH", "length_ang": 1.63, "bond_order": 0.8, "charge": -0.93, "hydrogen_bonds_accepted": 0, "angle_from_the_leaving_atom": 118}]}, {"point": "saddle 4", "what": "Between the two ends of its descents, H18 moves from N3 to O14.", "unstable_mode_per_cm": "766i", "that_mode_mostly_changes": ["N3–H18", "O14–H18"], "free_energy_at_25_C_kJ_per_mol": {"ωB97M-V": -54.1, "PBE0-D3(BJ)": -62.8, "r²SCAN-D4": -68.7, "LC-ωPBE-D3(BJ)": -65.9, "ωB97M-V in C-PCM": -51.3}, "energy_without_thermal_terms_by_ωB97M-V_kJ_per_mol": -133.0, "centre": "Si2", "centre's_charge": 1.81, "centre's_neighbours": [{"atoms": "Si2–N5", "group": "NH₂(Si), which leaves", "length_ang": 1.951, "bond_order": 0.47, "charge": -0.94, "hydrogen_bonds_accepted": 0}, {"atoms": "Si2–N1", "group": "NH₃", "length_ang": 1.97, "bond_order": 0.45, "charge": -0.77, "hydrogen_bonds_accepted": 0, "angle_from_the_leaving_atom": 179}, {"atoms": "Si2–N3", "group": "NH₂", "length_ang": 1.787, "bond_order": 0.65, "charge": -0.92, "hydrogen_bonds_accepted": 1, "angle_from_the_leaving_atom": 91}, {"atoms": "Si2–O4", "group": "OH", "length_ang": 1.637, "bond_order": 0.78, "charge": -0.93, "hydrogen_bonds_accepted": 0, "angle_from_the_leaving_atom": 94}, {"atoms": "Si2–O13", "group": "OH", "length_ang": 1.658, "bond_order": 0.74, "charge": -0.89, "hydrogen_bonds_accepted": 0, "angle_from_the_leaving_atom": 87}], "other_changing_bonds": [{"atoms": "N3–H18", "length_ang": 1.351, "bond_order": 0.38}, {"atoms": "O14–H18", "length_ang": 1.172, "bond_order": 0.47}]}, {"point": "intermediate 4", "what": "an adduct", "molecules": "Si₂H₁₂N₃O₂⁺ + HSO₄⁻ + 3 H₂O", "free_energy_at_25_C_kJ_per_mol": {"ωB97M-V": -57.5, "PBE0-D3(BJ)": -58.1, "r²SCAN-D4": -62.9, "LC-ωPBE-D3(BJ)": -62.6, "ωB97M-V in C-PCM": -62.2}, "energy_without_thermal_terms_by_ωB97M-V_kJ_per_mol": -142.0, "centre": "Si2", "centre's_charge": 1.79, "centre's_neighbours": [{"atoms": "Si2–N5", "group": "NH₂(Si), which leaves", "length_ang": 1.971, "bond_order": 0.45, "charge": -0.93, "hydrogen_bonds_accepted": 0}, {"atoms": "Si2–N1", "group": "NH₃", "length_ang": 1.967, "bond_order": 0.45, "charge": -0.76, "hydrogen_bonds_accepted": 0, "angle_from_the_leaving_atom": 179}, {"atoms": "Si2–N3", "group": "NH₂", "length_ang": 1.732, "bond_order": 0.78, "charge": -1.01, "hydrogen_bonds_accepted": 1, "angle_from_the_leaving_atom": 91}, {"atoms": "Si2–O4", "group": "OH", "length_ang": 1.659, "bond_order": 0.72, "charge": -0.9, "hydrogen_bonds_accepted": 1, "angle_from_the_leaving_atom": 93}, {"atoms": "Si2–O13", "group": "OH", "length_ang": 1.665, "bond_order": 0.71, "charge": -0.9, "hydrogen_bonds_accepted": 0, "angle_from_the_leaving_atom": 87}]}, {"point": "saddle 5", "what": "Between the two ends of its descents, Si2–N5 breaks.", "unstable_mode_per_cm": "73i", "that_mode_mostly_changes": ["Si2–N5"], "free_energy_at_25_C_kJ_per_mol": {"ωB97M-V": -40.2, "PBE0-D3(BJ)": -39.8, "r²SCAN-D4": -43.7, "LC-ωPBE-D3(BJ)": -39.5, "ωB97M-V in C-PCM": -45.5}, "energy_without_thermal_terms_by_ωB97M-V_kJ_per_mol": -107.3, "centre": "Si2", "centre's_charge": 1.88, "centre's_neighbours": [{"atoms": "Si2–N5", "group": "NH₂(Si), which leaves", "length_ang": 3.219, "bond_order": 0.04, "charge": -1.02, "hydrogen_bonds_accepted": 0}, {"atoms": "Si2–N1", "group": "NH₂", "length_ang": 1.707, "bond_order": 0.8, "charge": -1.03, "hydrogen_bonds_accepted": 1, "angle_from_the_leaving_atom": 79}, {"atoms": "Si2–N3", "group": "NH₃", "length_ang": 1.821, "bond_order": 0.57, "charge": -0.8, "hydrogen_bonds_accepted": 0, "angle_from_the_leaving_atom": 170}, {"atoms": "Si2–O4", "group": "OH", "length_ang": 1.619, "bond_order": 0.8, "charge": -0.92, "hydrogen_bonds_accepted": 0, "angle_from_the_leaving_atom": 81}, {"atoms": "Si2–O7", "group": "OH", "length_ang": 1.628, "bond_order": 0.79, "charge": -0.9, "hydrogen_bonds_accepted": 0, "angle_from_the_leaving_atom": 69}]}, {"point": "the products' complex", "molecules": "SiH₉N₂O₃⁺ + SO₄²⁻ + SiH₆N⁺ + 2 H₂O", "free_energy_at_25_C_kJ_per_mol": {"ωB97M-V": -135.0, "PBE0-D3(BJ)": -131.3, "r²SCAN-D4": -140.3, "LC-ωPBE-D3(BJ)": -138.9, "ωB97M-V in C-PCM": -133.7}, "energy_without_thermal_terms_by_ωB97M-V_kJ_per_mol": -220.6, "centre": "Si2", "centre's_charge": 1.85, "centre's_neighbours": [{"atoms": "Si2–N5", "group": "NH₃(Si), which leaves", "length_ang": 4.618, "bond_order": 0, "charge": -0.79, "hydrogen_bonds_accepted": 0}, {"atoms": "Si2–N1", "group": "NH₃", "length_ang": 1.963, "bond_order": 0.43, "charge": -0.76, "hydrogen_bonds_accepted": 0}, {"atoms": "Si2–N3", "group": "NH₃", "length_ang": 1.951, "bond_order": 0.46, "charge": -0.78, "hydrogen_bonds_accepted": 0}, {"atoms": "Si2–O4", "group": "OH", "length_ang": 1.646, "bond_order": 0.75, "charge": -0.95, "hydrogen_bonds_accepted": 0}, {"atoms": "Si2–O13", "group": "OH", "length_ang": 1.666, "bond_order": 0.72, "charge": -0.92, "hydrogen_bonds_accepted": 0}, {"atoms": "Si2–O14", "group": "OH", "length_ang": 1.655, "bond_order": 0.72, "charge": -0.94, "hydrogen_bonds_accepted": 0}]}], "another_path": {"mechanism": "associative: the centre takes a new group, and the bond breaks afterwards", "points": ["the reactants' complex", "saddle 1", "intermediate 1", "saddle 2", "intermediate 2", "saddle 3", "intermediate 3", {"point": "saddle 6", "what": "Between the two ends of its descents, Si2–N5 breaks.", "unstable_mode_per_cm": "75i", "that_mode_mostly_changes": ["Si2–N5"], "free_energy_at_25_C_kJ_per_mol": {"ωB97M-V": -36.9, "PBE0-D3(BJ)": -39.8, "r²SCAN-D4": -43.1, "LC-ωPBE-D3(BJ)": -39.8, "ωB97M-V in C-PCM": -35.6}, "energy_without_thermal_terms_by_ωB97M-V_kJ_per_mol": -114.1, "centre": "Si2", "centre's_charge": 1.88, "centre's_neighbours": [{"atoms": "Si2–N5", "group": "NH₂(Si), which leaves", "length_ang": 2.605, "bond_order": 0.17, "charge": -0.99, "hydrogen_bonds_accepted": 0}, {"atoms": "Si2–N1", "group": "NH₃", "length_ang": 1.814, "bond_order": 0.59, "charge": -0.81, "hydrogen_bonds_accepted": 0, "angle_from_the_leaving_atom": 79}, {"atoms": "Si2–N3", "group": "NH₃", "length_ang": 1.836, "bond_order": 0.56, "charge": -0.8, "hydrogen_bonds_accepted": 0, "angle_from_the_leaving_atom": 175}, {"atoms": "Si2–O4", "group": "OH", "length_ang": 1.602, "bond_order": 0.84, "charge": -0.92, "hydrogen_bonds_accepted": 0, "angle_from_the_leaving_atom": 83}, {"atoms": "Si2–O7", "group": "OH", "length_ang": 1.615, "bond_order": 0.84, "charge": -0.87, "hydrogen_bonds_accepted": 0, "angle_from_the_leaving_atom": 83}], "other_imaginary_modes_counted_as_real_per_cm": ["10i"]}, "the products' complex"]}, "other_minima": [{"point": "intermediate 5", "what": "an adduct", "molecules": "Si₂H₁₃N₃SO₆ + 3 H₂O", "free_energy_at_25_C_kJ_per_mol": {"ωB97M-V": -101.1, "PBE0-D3(BJ)": -92.6, "r²SCAN-D4": -96.3, "LC-ωPBE-D3(BJ)": -106.2, "ωB97M-V in C-PCM": -108.7}, "energy_without_thermal_terms_by_ωB97M-V_kJ_per_mol": -189.2, "centre": "Si2", "centre's_charge": 1.76, "centre's_neighbours": [{"atoms": "Si2–N5", "group": "NH₂(Si), which leaves", "length_ang": 1.973, "bond_order": 0.45, "charge": -0.93, "hydrogen_bonds_accepted": 0}, {"atoms": "Si2–N1", "group": "NH₃", "length_ang": 1.944, "bond_order": 0.47, "charge": -0.76, "hydrogen_bonds_accepted": 0, "angle_from_the_leaving_atom": 88}, {"atoms": "Si2–N3", "group": "NH₃", "length_ang": 1.957, "bond_order": 0.45, "charge": -0.76, "hydrogen_bonds_accepted": 0, "angle_from_the_leaving_atom": 89}, {"atoms": "Si2–O4", "group": "OH", "length_ang": 1.712, "bond_order": 0.61, "charge": -0.93, "hydrogen_bonds_accepted": 0, "angle_from_the_leaving_atom": 87}, {"atoms": "Si2–O7", "group": "OH", "length_ang": 1.705, "bond_order": 0.65, "charge": -0.95, "hydrogen_bonds_accepted": 0, "angle_from_the_leaving_atom": 178}, {"atoms": "Si2–O12", "group": "O(S)", "length_ang": 1.823, "bond_order": 0.49, "charge": -0.96, "hydrogen_bonds_accepted": 0, "angle_from_the_leaving_atom": 83}]}, {"point": "intermediate 6", "what": "an adduct", "molecules": "Si₂H₁₁N₃SO₅ + 4 H₂O", "free_energy_at_25_C_kJ_per_mol": {"ωB97M-V": -72.7, "PBE0-D3(BJ)": -73.1, "r²SCAN-D4": -74.0, "LC-ωPBE-D3(BJ)": -77.1, "ωB97M-V in C-PCM": -78.4}, "energy_without_thermal_terms_by_ωB97M-V_kJ_per_mol": -159.6, "centre": "Si2", "centre's_charge": 1.78, "centre's_neighbours": [{"atoms": "Si2–N5", "group": "NH(Si), which leaves", "length_ang": 1.706, "bond_order": 0.84, "charge": -1.17, "hydrogen_bonds_accepted": 0}, {"atoms": "Si2–N1", "group": "NH₃", "length_ang": 1.961, "bond_order": 0.45, "charge": -0.77, "hydrogen_bonds_accepted": 0, "angle_from_the_leaving_atom": 92}, {"atoms": "Si2–N3", "group": "NH₃", "length_ang": 1.856, "bond_order": 0.54, "charge": -0.8, "hydrogen_bonds_accepted": 0, "angle_from_the_leaving_atom": 118}, {"atoms": "Si2–O4", "group": "OH", "length_ang": 1.657, "bond_order": 0.74, "charge": -0.88, "hydrogen_bonds_accepted": 1, "angle_from_the_leaving_atom": 129}, {"atoms": "Si2–O10", "group": "O(S)", "length_ang": 1.793, "bond_order": 0.51, "charge": -0.94, "hydrogen_bonds_accepted": 0, "angle_from_the_leaving_atom": 89}]}], "ways_into_side_wells": [{"from": "the reactants' complex", "to": "intermediate 6", "point": "saddle 7", "what": "Between the two ends of its descents, Si2–O10 forms.", "unstable_mode_per_cm": "36i", "that_mode_mostly_changes": ["Si2–O10"], "free_energy_at_25_C_kJ_per_mol": {"ωB97M-V": -9.0, "PBE0-D3(BJ)": -16.9, "r²SCAN-D4": -16.7, "LC-ωPBE-D3(BJ)": -16.5, "ωB97M-V in C-PCM": -8.1}, "energy_without_thermal_terms_by_ωB97M-V_kJ_per_mol": -76.1, "centre": "Si2", "centre's_charge": 1.86, "centre's_neighbours": [{"atoms": "Si2–N5", "group": "NH(Si), which leaves", "length_ang": 1.677, "bond_order": 0.87, "charge": -1.19, "hydrogen_bonds_accepted": 0}, {"atoms": "Si2–N1", "group": "NH₃", "length_ang": 1.824, "bond_order": 0.58, "charge": -0.8, "hydrogen_bonds_accepted": 0, "angle_from_the_leaving_atom": 110}, {"atoms": "Si2–N3", "group": "NH₃", "length_ang": 1.806, "bond_order": 0.6, "charge": -0.82, "hydrogen_bonds_accepted": 0, "angle_from_the_leaving_atom": 111}, {"atoms": "Si2–O4", "group": "OH", "length_ang": 1.584, "bond_order": 0.92, "charge": -0.92, "hydrogen_bonds_accepted": 0, "angle_from_the_leaving_atom": 120}, {"atoms": "Si2–O10", "group": "O(S)", "length_ang": 3.369, "bond_order": 0, "charge": -1.06, "hydrogen_bonds_accepted": 0, "angle_from_the_leaving_atom": 72}]}, {"from": "intermediate 3", "to": "intermediate 5", "point": "saddle 8", "what": "Between the two ends of its descents, Si2–O12 forms.", "unstable_mode_per_cm": "83i", "that_mode_mostly_changes": ["Si2–O12"], "free_energy_at_25_C_kJ_per_mol": {"ωB97M-V": -49.4, "PBE0-D3(BJ)": -46.3, "r²SCAN-D4": -50.7, "LC-ωPBE-D3(BJ)": -56.9, "ωB97M-V in C-PCM": -46.0}, "energy_without_thermal_terms_by_ωB97M-V_kJ_per_mol": -132.8, "centre": "Si2", "centre's_charge": 1.79, "centre's_neighbours": [{"atoms": "Si2–N5", "group": "NH₂(Si), which leaves", "length_ang": 1.886, "bond_order": 0.54, "charge": -0.95, "hydrogen_bonds_accepted": 0}, {"atoms": "Si2–N1", "group": "NH₃", "length_ang": 1.92, "bond_order": 0.48, "charge": -0.76, "hydrogen_bonds_accepted": 0, "angle_from_the_leaving_atom": 88}, {"atoms": "Si2–N3", "group": "NH₃", "length_ang": 1.945, "bond_order": 0.49, "charge": -0.77, "hydrogen_bonds_accepted": 0, "angle_from_the_leaving_atom": 86}, {"atoms": "Si2–O4", "group": "OH", "length_ang": 1.66, "bond_order": 0.7, "charge": -0.91, "hydrogen_bonds_accepted": 0, "angle_from_the_leaving_atom": 101}, {"atoms": "Si2–O7", "group": "OH", "length_ang": 1.647, "bond_order": 0.77, "charge": -0.92, "hydrogen_bonds_accepted": 0, "angle_from_the_leaving_atom": 148}, {"atoms": "Si2–O12", "group": "O(S)", "length_ang": 2.669, "bond_order": 0.11, "charge": -1.05, "hydrogen_bonds_accepted": 0, "angle_from_the_leaving_atom": 72}], "other_imaginary_modes_counted_as_real_per_cm": ["8i"]}, {"from": "intermediate 5", "to": "an adduct", "point": "saddle 9", "what": "Between the two ends of its descents, H21 moves from N5 to O15 and H29 moves from O15 to O13.", "unstable_mode_per_cm": "609i", "that_mode_mostly_changes": ["O13–H29", "O15–H29"], "free_energy_at_25_C_kJ_per_mol": {"ωB97M-V": -44.0, "PBE0-D3(BJ)": -44.1, "r²SCAN-D4": -53.6, "LC-ωPBE-D3(BJ)": -52.4, "ωB97M-V in C-PCM": -45.0}, "energy_without_thermal_terms_by_ωB97M-V_kJ_per_mol": -123.3, "centre": "Si2", "centre's_charge": 1.75, "centre's_neighbours": [{"atoms": "Si2–N5", "group": "NH(Si), which leaves", "length_ang": 1.845, "bond_order": 0.59, "charge": -1.13, "hydrogen_bonds_accepted": 1}, {"atoms": "Si2–N1", "group": "NH₃", "length_ang": 1.973, "bond_order": 0.44, "charge": -0.75, "hydrogen_bonds_accepted": 0, "angle_from_the_leaving_atom": 90}, {"atoms": "Si2–N3", "group": "NH₃", "length_ang": 1.972, "bond_order": 0.44, "charge": -0.75, "hydrogen_bonds_accepted": 0, "angle_from_the_leaving_atom": 92}, {"atoms": "Si2–O4", "group": "OH", "length_ang": 1.723, "bond_order": 0.6, "charge": -0.94, "hydrogen_bonds_accepted": 0, "angle_from_the_leaving_atom": 91}, {"atoms": "Si2–O7", "group": "OH", "length_ang": 1.731, "bond_order": 0.62, "charge": -0.96, "hydrogen_bonds_accepted": 0, "angle_from_the_leaving_atom": 176}, {"atoms": "Si2–O12", "group": "O(S)", "length_ang": 1.869, "bond_order": 0.45, "charge": -0.96, "hydrogen_bonds_accepted": 0, "angle_from_the_leaving_atom": 84}], "other_changing_bonds": [{"atoms": "N5–H21", "length_ang": 1.602, "bond_order": 0.2}, {"atoms": "O13–H29", "length_ang": 1.213, "bond_order": 0.42}, {"atoms": "O15–H21", "length_ang": 1.05, "bond_order": 0.63}, {"atoms": "O15–H29", "length_ang": 1.207, "bond_order": 0.42}]}, {"from": "an adduct", "to": "an adduct", "point": "saddle 10", "what": "Between the two ends of its descents, H29 moves from O13 to O7.", "unstable_mode_per_cm": "495i", "that_mode_mostly_changes": ["O13–H29", "O7–H29"], "free_energy_at_25_C_kJ_per_mol": {"ωB97M-V": -33.8, "PBE0-D3(BJ)": -31.1, "r²SCAN-D4": -39.2, "LC-ωPBE-D3(BJ)": -43.2, "ωB97M-V in C-PCM": -29.7}, "energy_without_thermal_terms_by_ωB97M-V_kJ_per_mol": -110.6, "centre": "Si2", "centre's_charge": 1.74, "centre's_neighbours": [{"atoms": "Si2–N5", "group": "NH(Si), which leaves", "length_ang": 1.804, "bond_order": 0.65, "charge": -1.17, "hydrogen_bonds_accepted": 1}, {"atoms": "Si2–N1", "group": "NH₃", "length_ang": 1.967, "bond_order": 0.45, "charge": -0.75, "hydrogen_bonds_accepted": 0, "angle_from_the_leaving_atom": 95}, {"atoms": "Si2–N3", "group": "NH₃", "length_ang": 2.01, "bond_order": 0.43, "charge": -0.76, "hydrogen_bonds_accepted": 0, "angle_from_the_leaving_atom": 172}, {"atoms": "Si2–O4", "group": "OH", "length_ang": 1.705, "bond_order": 0.65, "charge": -0.96, "hydrogen_bonds_accepted": 0, "angle_from_the_leaving_atom": 98}, {"atoms": "Si2–O7", "group": "OH₂", "length_ang": 1.834, "bond_order": 0.47, "charge": -0.75, "hydrogen_bonds_accepted": 0, "angle_from_the_leaving_atom": 87}, {"atoms": "Si2–O12", "group": "O(S)", "length_ang": 1.809, "bond_order": 0.5, "charge": -0.95, "hydrogen_bonds_accepted": 0, "angle_from_the_leaving_atom": 95}], "other_changing_bonds": [{"atoms": "O7–H29", "length_ang": 1.181, "bond_order": 0.44}, {"atoms": "O13–H29", "length_ang": 1.239, "bond_order": 0.4}]}, {"from": "an adduct", "to": "intermediate 6", "point": "saddle 11", "what": "Between the two ends of its descents, Si2–O13 breaks.", "unstable_mode_per_cm": "106i", "that_mode_mostly_changes": ["Si2–O13"], "free_energy_at_25_C_kJ_per_mol": {"ωB97M-V": -43.4, "PBE0-D3(BJ)": -34.2, "r²SCAN-D4": -36.7, "LC-ωPBE-D3(BJ)": -45.9, "ωB97M-V in C-PCM": -48.0}, "energy_without_thermal_terms_by_ωB97M-V_kJ_per_mol": -122.0, "centre": "Si2", "centre's_charge": 1.75, "centre's_neighbours": [{"atoms": "Si2–N5", "group": "NH(Si), which leaves", "length_ang": 1.743, "bond_order": 0.75, "charge": -1.18, "hydrogen_bonds_accepted": 0}, {"atoms": "Si2–N1", "group": "NH₃", "length_ang": 1.941, "bond_order": 0.47, "charge": -0.76, "hydrogen_bonds_accepted": 0, "angle_from_the_leaving_atom": 91}, {"atoms": "Si2–N3", "group": "NH₃", "length_ang": 1.881, "bond_order": 0.51, "charge": -0.78, "hydrogen_bonds_accepted": 0, "angle_from_the_leaving_atom": 100}, {"atoms": "Si2–O4", "group": "OH", "length_ang": 1.677, "bond_order": 0.71, "charge": -0.93, "hydrogen_bonds_accepted": 0, "angle_from_the_leaving_atom": 161}, {"atoms": "Si2–O10", "group": "O(S)", "length_ang": 1.793, "bond_order": 0.51, "charge": -0.93, "hydrogen_bonds_accepted": 0, "angle_from_the_leaving_atom": 87}, {"atoms": "Si2–O13", "group": "OH₂", "length_ang": 2.451, "bond_order": 0.16, "charge": -0.76, "hydrogen_bonds_accepted": 0, "angle_from_the_leaving_atom": 82}]}, {"from": "intermediate 5", "to": "an adduct", "point": "saddle 12", "what": "Between the two ends of its descents, H28 moves from O15 to O13, H29 moves from O13 to O7 and H33 moves from N5 to O15.", "unstable_mode_per_cm": "334i", "that_mode_mostly_changes": ["O15–H28", "O13–H28"], "free_energy_at_25_C_kJ_per_mol": {"ωB97M-V": -24.4, "PBE0-D3(BJ)": -25.0, "r²SCAN-D4": -34.6, "LC-ωPBE-D3(BJ)": -34.1, "ωB97M-V in C-PCM": -24.9}, "energy_without_thermal_terms_by_ωB97M-V_kJ_per_mol": -106.8, "centre": "Si2", "centre's_charge": 1.74, "centre's_neighbours": [{"atoms": "Si2–N5", "group": "NH(Si), which leaves", "length_ang": 1.823, "bond_order": 0.62, "charge": -1.15, "hydrogen_bonds_accepted": 1}, {"atoms": "Si2–N1", "group": "NH₃", "length_ang": 1.978, "bond_order": 0.43, "charge": -0.75, "hydrogen_bonds_accepted": 0, "angle_from_the_leaving_atom": 94}, {"atoms": "Si2–N3", "group": "NH₃", "length_ang": 2.001, "bond_order": 0.44, "charge": -0.76, "hydrogen_bonds_accepted": 0, "angle_from_the_leaving_atom": 174}, {"atoms": "Si2–O4", "group": "OH", "length_ang": 1.714, "bond_order": 0.64, "charge": -0.97, "hydrogen_bonds_accepted": 0, "angle_from_the_leaving_atom": 96}, {"atoms": "Si2–O7", "group": "OH", "length_ang": 1.774, "bond_order": 0.54, "charge": -0.84, "hydrogen_bonds_accepted": 1, "angle_from_the_leaving_atom": 87}, {"atoms": "Si2–O12", "group": "O(S)", "length_ang": 1.844, "bond_order": 0.47, "charge": -0.95, "hydrogen_bonds_accepted": 0, "angle_from_the_leaving_atom": 95}], "other_changing_bonds": [{"atoms": "N5–H33", "length_ang": 1.789, "bond_order": 0.12}, {"atoms": "O7–H29", "length_ang": 1.5, "bond_order": 0.2}, {"atoms": "O13–H28", "length_ang": 1.136, "bond_order": 0.5}, {"atoms": "O13–H29", "length_ang": 1.043, "bond_order": 0.63}, {"atoms": "O15–H28", "length_ang": 1.307, "bond_order": 0.34}]}], "net_reaction": {"about": "That bond's reaction with the neutral reagent, between separate molecules in the continuum with no explicit water, each at 1 mol/L but for water, which is pure. Against eight measured equilibria, ωB97M-V's net reactions are 28 kJ/mol (109%) too favourable for the four in which HF replaces a borate's OH, and 6 (47%) off on average for the rest.", "smiles": "N[Si](N)(O)N[SiH3] + O >> N[SiH3] + N[Si](N)(O)O", "free_energy_at_25_C_kJ_per_mol": {"ωB97M-V": -39.7, "PBE0-D3(BJ)": -37.1, "r²SCAN-D4": -42.0, "LC-ωPBE-D3(BJ)": -36.2, "CCSD(T)": -38.1, "ωB97M-V in C-PCM": -42.7}, "energy_without_thermal_terms_by_ωB97M-V_kJ_per_mol": -24.9}, "other_saddles_or_held_points": {"about": "These are the structures' own B3LYP-D4 energies, with no thermal terms, above the reactants' complex. None is on the paths above.", "list": [{"between": ["an adduct", "an adduct"], "is_a_saddle": true, "energy_kJ_per_mol": -38.4, "changing_bonds_ang": ["O–H 1.19", "O–H 1.22"]}, {"between": ["the products' complex", "an adduct"], "is_a_saddle": true, "energy_kJ_per_mol": -1.9, "changing_bonds_ang": ["Si–N 2.75"]}, {"between": ["intermediate 3", "an adduct"], "is_a_saddle": true, "energy_kJ_per_mol": 0.6, "changing_bonds_ang": ["Si–O 2.81"]}]}, "starts_in_the_search": 9788, "doubts": ["Some of these results are doubtful; see the notes after them."], "series": ["Si–NHSiH₃, with NH₂ or OH on the centre, in which what changes is the number of OH groups on the centre", "Si(NH₂)₂(OH)–NHSiH₃ with each etchant"], "structures_ang": {"the separate cluster": ["N -0.468 0.579 2.081", "Si -0.015 0.574 0.437", "N 1.290 1.677 0.331", "O -1.118 1.071 -0.710", "N 0.180 -1.072 -0.034", "Si -0.251 -1.839 -1.521", "H -0.494 1.441 2.620", "H -1.112 -0.114 2.453", "H 1.650 1.953 -0.581", "H 2.042 1.643 1.017", "H -1.260 2.024 -0.802", "H 0.674 -1.667 0.631", "H -1.722 -1.955 -1.709", "H 0.326 -3.207 -1.509", "H 0.279 -1.109 -2.703"], "the reactants' complex": ["N -0.307 -0.924 1.238", "Si -1.280 -0.141 -0.068", "N -0.033 0.006 -1.366", "O -1.762 1.290 0.443", "N -2.531 -1.117 -0.610", "Si -4.244 -1.074 -0.251", "O 1.898 -2.046 -1.438", "O 3.349 -0.419 0.161", "S 2.844 0.925 0.539", "O 3.934 1.808 0.965", "O 2.129 1.521 -0.645", "O 1.838 0.771 1.644", "O 0.533 -3.452 0.440", "O -0.107 2.745 1.760", "O 0.993 3.997 -0.432", "H -0.848 -0.996 2.111", "H -0.005 -1.907 0.989", "H 0.492 -0.880 -1.567", "H -0.443 0.325 -2.254", "H -1.141 1.902 0.989", "H 2.401 -2.341 -2.212", "H -5.019 -0.528 -1.392", "H -4.710 -2.452 0.026", "H -4.433 -0.212 0.936", "H 2.510 -1.474 -0.904", "H 1.492 3.152 -0.556", "H 1.062 -3.109 -0.321", "H 0.740 0.692 -1.116", "H -2.252 -1.878 -1.238", "H -0.188 -3.965 0.042", "H 0.224 3.366 1.067", "H 0.636 2.101 1.856", "H 1.670 4.676 -0.298", "H 0.560 -0.363 1.464"], "saddle 1": ["N -0.503 0.780 1.718", "Si -0.724 -0.629 0.534", "N -0.313 0.371 -0.929", "O 0.419 -1.643 1.020", "N -2.348 -1.022 0.728", "Si -3.342 -2.365 0.216", "O 1.818 -2.269 -1.960", "O 2.179 1.416 1.087", "S 3.027 0.417 0.362", "O 4.423 0.856 0.305", "O 2.907 -0.894 1.069", "O 2.466 0.255 -1.021", "O -0.806 -2.340 -1.256", "O -1.134 2.944 -0.175", "O 1.432 3.790 0.004", "H 0.496 1.091 1.675", "H -1.074 1.609 1.494", "H -0.724 0.001 -1.792", "H -0.645 1.360 -0.815", "H 1.398 -1.391 1.062", "H 2.137 -1.402 -1.613", "H -4.630 -2.186 0.928", "H -3.601 -2.353 -1.243", "H -2.753 -3.669 0.596", "H 2.357 -2.934 -1.505", "H 1.782 2.950 0.396", "H 0.152 -2.406 -1.516", "H 0.730 0.405 -1.074", "H -2.852 -0.378 1.343", "H -1.288 -2.231 -2.090", "H -0.248 3.389 -0.126", "H -1.677 3.490 -0.763", "H 1.640 4.480 0.652", "H -0.702 0.511 2.690"], "intermediate 1": ["N -0.738 -2.895 -1.193", "Si -0.469 -1.014 -0.715", "N -0.468 -1.474 1.070", "O 0.998 -1.136 -1.439", "N -1.970 -0.576 -1.406", "Si -2.895 0.883 -1.192", "O -0.216 0.731 -0.178", "O 3.221 1.224 1.465", "S 2.174 0.654 2.352", "O 2.490 0.897 3.763", "O 0.855 1.329 2.020", "O 2.020 -0.800 2.072", "O 2.942 0.761 -1.164", "O -1.648 0.460 2.866", "O 0.861 2.295 -1.914", "H 0.030 -3.491 -0.865", "H -1.609 -3.304 -0.834", "H -1.083 -0.857 1.645", "H 0.494 -1.337 1.479", "H 1.677 -0.423 -1.339", "H -2.467 -1.289 -1.938", "H -2.258 2.072 -1.809", "H -3.153 1.186 0.237", "H -4.195 0.643 -1.868", "H 0.244 0.982 0.720", "H 0.146 1.384 -0.876", "H -0.748 -2.438 1.279", "H -0.761 -3.011 -2.213", "H 3.105 0.921 -0.194", "H 3.805 0.570 -1.561", "H -0.776 0.895 2.729", "H -2.278 1.015 2.382", "H 1.764 1.922 -1.762", "H 0.903 3.218 -1.622"], "saddle 2": ["N -0.761 -2.888 -1.207", "Si -0.453 -0.994 -0.705", "N -0.458 -1.520 1.074", "O 0.999 -1.168 -1.465", "N -1.968 -0.564 -1.384", "Si -2.852 0.917 -1.166", "O -0.164 0.674 -0.139", "O 3.154 1.325 1.414", "S 2.155 0.729 2.324", "O 2.417 1.059 3.721", "O 0.778 1.353 1.972", "O 2.041 -0.725 2.091", "O 2.975 0.727 -1.220", "O -1.717 0.368 2.887", "O 0.892 2.299 -1.946", "H 0.003 -3.499 -0.896", "H -1.633 -3.290 -0.844", "H -1.082 -0.920 1.656", "H 0.493 -1.382 1.487", "H 1.682 -0.461 -1.373", "H -2.484 -1.273 -1.903", "H -2.187 2.094 -1.776", "H -3.110 1.226 0.263", "H -4.159 0.719 -1.844", "H 0.333 1.011 0.908", "H 0.167 1.324 -0.828", "H -0.729 -2.490 1.259", "H -0.796 -2.988 -2.227", "H 3.117 0.926 -0.259", "H 3.848 0.538 -1.595", "H -0.876 0.855 2.767", "H -2.373 0.897 2.406", "H 1.784 1.902 -1.809", "H 0.966 3.217 -1.643"], "intermediate 2": ["N 2.315 1.659 -0.998", "Si 1.427 -0.122 -0.995", "N 0.709 -1.934 -0.950", "O 2.514 -0.690 -2.123", "N -0.088 0.542 -1.473", "Si -0.573 2.004 -2.258", "O 1.821 -0.161 0.623", "O -0.833 -1.088 3.356", "S -0.368 -2.367 2.558", "O 1.066 -2.203 2.281", "O -0.672 -3.478 3.438", "O -1.137 -2.395 1.302", "O -0.102 1.103 2.269", "O -2.632 -0.668 -0.232", "O -2.327 1.806 0.874", "H 1.862 2.320 -0.358", "H 2.394 2.128 -1.908", "H 1.443 -2.621 -0.750", "H 0.318 -2.193 -1.861", "H 3.152 -0.084 -2.524", "H -2.545 0.925 0.477", "H -1.993 1.866 -2.653", "H 0.258 2.251 -3.467", "H -0.427 3.209 -1.398", "H -0.900 -0.040 -1.251", "H -3.511 -1.046 -0.382", "H -0.032 -2.088 -0.246", "H 0.602 0.860 1.630", "H -0.875 1.412 1.727", "H -0.537 -0.203 2.900", "H -2.177 -1.289 0.379", "H 1.617 -0.960 1.162", "H -3.042 1.985 1.503", "H 3.276 1.561 -0.653"], "saddle 3": ["N 1.622 2.177 -0.354", "Si 1.421 0.270 -0.700", "N 1.240 -1.641 -1.036", "O 2.590 0.454 -1.855", "N -0.286 0.539 -1.231", "Si -0.647 1.304 -2.814", "O 1.704 0.028 0.897", "O -1.011 -1.473 3.038", "S -0.414 -2.453 2.092", "O 1.068 -2.249 2.030", "O -0.719 -3.830 2.511", "O -0.961 -2.194 0.715", "O -0.206 1.118 2.722", "O -3.170 -0.644 0.529", "O -1.704 1.551 0.585", "H 0.918 2.542 0.297", "H 1.597 2.773 -1.187", "H 2.081 -2.165 -0.773", "H 1.051 -1.870 -2.019", "H 2.903 -0.315 -2.354", "H -0.964 1.129 -0.306", "H -2.114 1.458 -2.888", "H -0.149 0.437 -3.904", "H 0.032 2.616 -2.835", "H -0.796 -0.354 -1.213", "H -3.756 -0.834 1.277", "H 0.455 -2.031 -0.474", "H 0.623 0.963 2.226", "H -1.173 1.474 1.438", "H -0.520 0.195 2.908", "H -2.398 -1.262 0.634", "H 1.526 -0.866 1.318", "H -2.378 0.807 0.638", "H 2.532 2.348 0.088"], "intermediate 3": ["N 1.273 2.101 -0.387", "Si 1.427 0.266 -0.996", "N 1.548 -1.578 -1.612", "O 2.048 0.708 -2.457", "N -0.406 0.086 -0.951", "Si -1.337 0.238 -2.510", "O 2.258 -0.068 0.366", "O -0.498 -1.144 2.386", "S 0.072 -2.358 1.719", "O 1.559 -2.235 1.675", "O -0.322 -3.573 2.443", "O -0.442 -2.397 0.312", "O -1.950 1.804 0.642", "O 0.222 1.510 2.323", "O -3.064 -0.497 1.690", "H 2.191 2.560 -0.366", "H 0.931 2.105 0.590", "H 2.525 -1.891 -1.595", "H 1.220 -1.726 -2.571", "H 2.205 1.642 -2.659", "H -0.876 0.774 -0.302", "H -1.107 1.613 -2.989", "H -2.749 -0.012 -2.167", "H -0.798 -0.776 -3.436", "H -0.606 -0.848 -0.503", "H 0.378 1.818 3.228", "H 1.011 -2.216 -1.002", "H -2.502 1.068 1.000", "H -1.269 1.925 1.340", "H -2.169 -0.788 1.995", "H 0.061 0.536 2.389", "H 2.103 -0.934 0.846", "H -3.596 -0.424 2.496", "H 0.659 2.711 -0.938"], "saddle 4": ["N 1.126 2.545 1.565", "Si -0.332 1.339 1.016", "N 0.418 0.048 2.000", "O 0.209 1.527 -0.517", "N -1.789 0.153 0.493", "Si -3.169 0.895 -0.419", "O 0.895 -3.406 0.132", "O 0.812 -1.517 -2.900", "S -0.620 -1.319 -2.549", "O -1.490 -1.945 -3.555", "O -0.914 0.144 -2.451", "O -0.879 -1.921 -1.196", "O -1.480 2.319 1.702", "O 2.228 -1.261 0.830", "O 2.763 -0.264 -1.536", "H 1.045 3.455 1.098", "H 2.043 2.173 1.294", "H 1.390 -0.622 1.342", "H 0.886 0.379 2.849", "H -0.197 1.006 -1.265", "H -1.417 -0.653 -0.061", "H -4.166 1.285 0.600", "H -3.736 -0.137 -1.309", "H -2.696 2.072 -1.165", "H 0.237 -2.925 -0.440", "H 1.366 -4.010 -0.462", "H -2.183 -0.269 1.343", "H -0.217 -0.696 2.300", "H -1.221 3.151 2.123", "H 2.050 -0.703 -2.074", "H 2.476 -0.839 -0.056", "H 1.792 -2.140 0.587", "H 3.598 -0.600 -1.894", "H 1.172 2.737 2.572"], "intermediate 4": ["N 1.188 2.492 1.534", "Si -0.288 1.284 1.053", "N 0.358 0.085 2.124", "O 0.265 1.387 -0.508", "N -1.778 0.095 0.553", "Si -3.159 0.824 -0.367", "O 1.055 -3.410 -0.122", "O 0.915 -1.565 -2.856", "S -0.523 -1.438 -2.616", "O -1.338 -2.164 -3.575", "O -0.955 -0.042 -2.454", "O -0.800 -2.082 -1.191", "O -1.445 2.380 1.536", "O 2.478 -1.385 0.859", "O 2.640 0.184 -1.432", "H 1.158 3.362 0.992", "H 2.100 2.067 1.334", "H 1.752 -0.878 1.301", "H 0.929 0.388 2.912", "H -0.201 0.906 -1.232", "H -1.412 -0.729 0.044", "H -4.123 1.299 0.645", "H -3.765 -0.247 -1.183", "H -2.668 1.930 -1.205", "H -0.012 -2.655 -0.814", "H 1.599 -3.913 -0.749", "H -2.165 -0.291 1.424", "H -0.224 -0.696 2.420", "H -1.182 3.265 1.826", "H 2.135 -0.430 -2.006", "H 2.667 -0.852 0.050", "H 1.656 -2.700 0.254", "H 1.939 0.769 -1.074", "H 1.204 2.763 2.523"], "saddle 5": ["N -0.743 0.099 -0.794", "Si 0.801 0.826 -0.828", "N 0.705 2.114 0.456", "O 2.030 -0.131 -0.386", "N 0.942 -1.044 -3.445", "Si 0.583 -2.635 -2.837", "O 1.203 1.689 -2.148", "O -2.290 1.094 1.699", "S -1.619 0.544 2.882", "O -0.153 0.681 2.769", "O -1.924 -1.005 2.902", "O -2.147 1.036 4.139", "O -0.805 -2.179 0.909", "O 1.625 -1.319 1.989", "O -1.775 3.478 0.355", "H -0.773 -1.471 0.214", "H -1.142 -0.205 -1.681", "H 0.537 1.683 1.390", "H 1.570 2.665 0.522", "H 1.955 -0.638 0.467", "H -1.858 4.269 0.909", "H 0.812 -3.733 -3.819", "H -0.848 -2.656 -2.454", "H 1.438 -2.894 -1.657", "H 0.329 -0.724 -4.199", "H 1.087 -0.640 2.452", "H -0.092 2.780 0.317", "H 0.116 -2.209 1.241", "H -1.506 -1.488 2.089", "H -2.098 2.738 0.914", "H 2.359 -1.542 2.581", "H 1.237 1.166 -2.968", "H 1.909 -0.906 -3.749", "H -1.464 0.558 -0.230"], "the products' complex": ["N -2.303 -1.538 -1.812", "Si -1.699 0.321 -1.623", "N -1.119 2.177 -1.470", "O -2.273 0.279 -0.081", "N 2.495 -0.051 0.272", "Si 3.298 -0.431 1.869", "O 0.791 -2.189 -0.520", "O 0.802 2.081 0.660", "S 0.122 1.891 1.988", "O 0.551 2.938 2.929", "O 0.500 0.542 2.499", "O -1.351 1.957 1.772", "O -2.729 0.670 -2.886", "O -0.135 -0.091 -1.973", "O -0.543 -1.850 1.785", "H -1.818 -2.166 -1.163", "H -3.304 -1.632 -1.619", "H -1.873 2.830 -1.232", "H -0.399 2.254 -0.725", "H -1.960 0.943 0.589", "H 1.955 -0.870 -0.092", "H 2.480 -1.434 2.563", "H 4.612 -0.996 1.489", "H 3.463 0.839 2.595", "H 0.279 -2.194 0.334", "H 1.060 -3.103 -0.696", "H 3.173 0.207 -0.456", "H -0.687 2.525 -2.331", "H -2.787 1.583 -3.200", "H -0.202 -0.955 2.046", "H 0.196 -0.946 -1.615", "H 1.817 0.756 0.359", "H -0.266 -2.440 2.501", "H -2.147 -1.907 -2.755"], "saddle 6": ["N -0.743 0.240 -0.720", "Si 1.044 0.540 -0.807", "N 1.108 1.878 0.448", "O 1.946 -0.600 -0.134", "N 0.746 -1.266 -2.661", "Si 1.358 -2.831 -2.123", "O 1.561 1.436 -2.047", "O -2.147 1.918 3.717", "S -1.680 1.026 2.649", "O -0.189 0.866 2.716", "O -2.013 1.614 1.304", "O -2.315 -0.313 2.749", "O -1.476 -2.024 0.808", "O 0.972 -1.537 2.073", "O -0.930 3.870 0.207", "H -0.972 -0.728 -0.389", "H -1.215 0.368 -1.624", "H 0.528 2.712 0.204", "H 0.746 1.551 1.377", "H 1.645 -0.999 0.756", "H -1.452 3.154 0.643", "H 1.047 -3.896 -3.114", "H 0.710 -3.185 -0.843", "H 2.826 -2.732 -1.985", "H -0.242 -1.300 -2.930", "H 0.571 -0.713 2.445", "H 2.070 2.207 0.593", "H -1.913 -1.482 1.515", "H -2.081 -2.752 0.605", "H -1.350 3.999 -0.657", "H 0.198 -2.002 1.688", "H 1.648 1.070 -2.938", "H 1.242 -0.946 -3.499", "H -1.245 0.857 -0.023"], "intermediate 5": ["N 0.313 1.515 -0.136", "Si 0.792 -0.210 -0.895", "N 1.124 -2.018 -1.567", "O 1.156 0.455 -2.430", "N -1.072 -0.358 -1.524", "Si -1.533 0.462 -3.068", "O 2.391 -0.101 -0.311", "O -0.404 -1.919 2.745", "S 0.676 -1.802 1.765", "O 1.835 -1.060 2.304", "O 1.077 -3.089 1.194", "O 0.089 -0.941 0.619", "O -1.529 0.673 3.109", "O 1.115 1.583 2.763", "O -2.513 1.029 0.588", "H 0.625 2.277 -0.742", "H 0.763 1.655 0.780", "H 2.068 -2.045 -1.961", "H 0.498 -2.347 -2.308", "H 2.052 0.810 -2.509", "H -1.688 0.007 -0.772", "H -3.003 0.293 -3.171", "H -0.886 -0.212 -4.206", "H -1.218 1.897 -2.956", "H -1.338 -1.349 -1.576", "H 1.501 0.679 2.729", "H 1.100 -2.716 -0.810", "H -0.670 1.149 3.079", "H -2.235 0.926 1.536", "H -1.258 -0.269 3.070", "H 1.655 2.078 3.397", "H 2.504 -0.307 0.633", "H -3.290 1.606 0.592", "H -0.694 1.649 0.037"], "intermediate 6": ["N -1.163 1.416 -1.994", "Si -1.151 0.668 -0.181", "N -0.923 -0.997 -0.968", "O 0.270 1.493 0.036", "N -2.745 1.202 0.108", "Si -3.693 0.977 1.552", "O 1.490 -1.234 -2.354", "O 0.219 -2.072 1.554", "S -0.033 -0.813 2.267", "O -1.140 -0.071 1.452", "O -0.578 -1.001 3.597", "O 1.144 0.078 2.245", "O 3.522 -0.202 0.814", "O 2.618 1.168 -1.474", "O 2.428 -2.606 -0.124", "H -1.243 2.439 -1.962", "H -1.932 1.083 -2.586", "H -0.812 -1.738 -0.261", "H -0.058 -1.054 -1.573", "H 0.732 1.279 0.873", "H 3.095 0.751 -0.723", "H -3.963 -0.448 1.855", "H -3.092 1.612 2.750", "H -4.993 1.645 1.280", "H 1.863 -1.817 -1.650", "H 3.008 -1.874 0.177", "H 4.297 -0.038 1.372", "H -1.719 -1.262 -1.561", "H -3.222 1.722 -0.627", "H 2.740 -0.093 1.400", "H 1.920 -0.365 -2.176", "H 1.769 1.434 -1.064", "H 1.640 -2.502 0.451", "H -0.294 1.219 -2.503"], "saddle 7": ["N -1.251 1.509 -2.077", "Si -1.005 0.821 -0.405", "N -0.749 -0.912 -0.846", "O 0.339 1.511 0.069", "N -2.405 1.019 0.496", "Si -2.687 1.874 1.998", "O 1.721 -1.176 -2.120", "O 1.705 -1.401 2.275", "S 1.123 -0.157 2.895", "O -0.342 -0.188 2.740", "O 1.536 -0.063 4.303", "O 1.670 1.026 2.135", "O 1.079 1.102 -3.497", "O 3.257 -1.079 0.075", "O -0.203 -2.857 1.040", "H -1.424 2.523 -2.039", "H -2.054 1.103 -2.578", "H -0.640 -1.576 -0.027", "H 0.136 -1.043 -1.406", "H 0.878 1.311 0.935", "H 3.929 -1.775 0.127", "H -3.050 0.951 3.096", "H -1.473 2.645 2.331", "H -3.826 2.805 1.793", "H 1.892 -2.004 -2.593", "H -0.911 -3.038 1.676", "H 0.967 0.897 -4.438", "H -1.517 -1.301 -1.411", "H -3.242 0.575 0.106", "H 1.412 0.268 -3.084", "H 2.333 -1.173 -1.332", "H 2.703 -1.192 0.892", "H 0.493 -2.375 1.560", "H -0.394 1.370 -2.690"], "saddle 8": ["N 0.993 2.087 -0.017", "Si 1.120 0.383 -0.891", "N 1.044 -1.456 -1.521", "O 1.465 1.092 -2.352", "N -0.764 0.346 -0.954", "Si -1.559 0.749 -2.537", "O 2.498 0.095 -0.035", "O 0.529 -2.792 2.091", "S -0.462 -1.771 1.661", "O -1.046 -2.174 0.342", "O -1.536 -1.658 2.677", "O 0.212 -0.458 1.473", "O -2.883 0.677 2.886", "O 2.979 -2.353 1.007", "O -2.214 2.116 0.675", "H 1.922 2.516 0.034", "H 0.667 1.982 0.950", "H 1.972 -1.891 -1.551", "H 0.655 -1.549 -2.466", "H 1.910 0.575 -3.038", "H -1.196 0.999 -0.254", "H -2.998 0.485 -2.335", "H -0.995 -0.142 -3.569", "H -1.307 2.175 -2.809", "H -1.089 -0.587 -0.617", "H 3.628 -2.296 1.724", "H 0.446 -2.041 -0.909", "H -2.593 1.088 3.714", "H -2.445 1.635 1.512", "H -2.371 -0.171 2.825", "H 2.115 -2.555 1.451", "H 2.694 -0.803 0.339", "H -1.767 2.926 0.964", "H 0.377 2.773 -0.469"], "saddle 9": ["N 0.608 1.619 -0.207", "Si 0.776 -0.194 -0.967", "N 0.989 -2.051 -1.594", "O 1.213 0.442 -2.508", "N -1.012 -0.181 -1.423", "Si -1.590 0.453 -2.937", "O 2.418 -0.231 -0.423", "O -0.334 -1.834 2.783", "S 0.747 -1.714 1.789", "O 1.892 -0.946 2.330", "O 1.168 -3.011 1.258", "O 0.143 -0.885 0.650", "O -1.595 0.568 2.743", "O 0.872 1.586 2.853", "O -2.419 0.975 0.506", "H 1.434 2.162 -0.469", "H 0.565 1.644 0.819", "H 1.863 -2.137 -2.119", "H 0.240 -2.376 -2.212", "H 2.143 0.697 -2.569", "H -1.855 0.518 -0.254", "H -3.071 0.289 -2.944", "H -1.082 -0.227 -4.157", "H -1.297 1.902 -3.032", "H -1.446 -1.085 -1.220", "H 1.383 0.745 2.808", "H 1.048 -2.709 -0.807", "H -0.751 1.094 2.855", "H -1.999 0.749 1.614", "H -1.282 -0.374 2.808", "H 1.219 2.077 3.613", "H 2.539 -0.339 0.535", "H -3.324 0.632 0.432", "H -0.202 2.141 -0.551"], "saddle 10": ["N 1.019 1.867 1.792", "Si 0.650 1.068 0.033", "N 2.646 0.882 -0.112", "O 0.745 2.650 -0.594", "N -1.137 1.012 0.272", "Si -2.028 0.367 1.605", "O 0.708 -0.587 0.822", "O -0.253 -0.350 -3.715", "S 0.661 0.599 -3.061", "O 2.043 0.449 -3.518", "O 0.182 1.987 -3.182", "O 0.628 0.216 -1.563", "O -0.262 -2.471 -0.345", "O -1.545 -3.999 1.455", "O -2.060 -0.996 -1.668", "H 1.863 2.448 1.799", "H 1.115 1.194 2.558", "H 3.162 0.717 0.759", "H 2.887 0.111 -0.741", "H 0.511 2.694 -1.541", "H -1.550 -0.822 -2.490", "H -3.371 1.005 1.612", "H -2.224 -1.102 1.512", "H -1.397 0.625 2.930", "H -1.582 1.845 -0.115", "H -2.006 -3.385 2.050", "H 3.039 1.732 -0.526", "H -0.986 -2.051 -0.897", "H 0.254 -1.518 0.255", "H -0.721 -3.054 0.320", "H -0.953 -4.506 2.034", "H 1.510 -0.875 1.285", "H -1.799 -0.247 -1.076", "H 0.251 2.494 2.049"], "saddle 11": ["N -1.681 1.200 -1.966", "Si -0.601 0.376 -0.579", "N -0.075 -1.040 -1.700", "O 0.576 1.487 -1.017", "N -2.025 -0.312 0.152", "Si -2.138 -1.159 1.652", "O 0.737 -3.426 -0.170", "O 2.456 -1.332 0.613", "S 1.763 -0.272 1.366", "O 0.300 -0.242 0.842", "O 1.673 -0.554 2.785", "O 2.347 1.050 1.071", "O -1.297 2.337 0.717", "O 0.921 3.238 2.061", "O 2.851 -0.874 -2.134", "H -2.107 2.054 -1.589", "H -2.446 0.622 -2.328", "H -0.718 -1.216 -2.478", "H -0.002 -1.931 -1.174", "H 1.330 1.559 -0.402", "H 1.413 -2.812 0.188", "H -1.354 -2.419 1.696", "H -1.760 -0.350 2.840", "H -3.573 -1.527 1.807", "H 0.115 -3.552 0.563", "H 2.855 -1.069 -1.172", "H -1.919 2.052 1.403", "H 0.866 -0.890 -2.106", "H -2.924 -0.136 -0.293", "H -0.529 2.726 1.205", "H 1.296 4.056 1.700", "H 1.533 2.526 1.768", "H 3.232 -1.663 -2.549", "H -1.115 1.493 -2.769"], "saddle 12": ["N 0.632 1.779 2.064", "Si 0.308 0.827 0.361", "N 2.287 0.536 0.302", "O 0.501 2.358 -0.385", "N -1.507 0.926 0.498", "Si -2.457 0.457 1.871", "O 0.208 -0.725 1.215", "O -0.885 -0.282 -3.321", "S 0.414 0.110 -2.741", "O 1.493 -0.774 -3.207", "O 0.717 1.526 -2.992", "O 0.298 -0.108 -1.229", "O -0.951 -2.574 -0.080", "O 2.898 -2.008 -1.168", "O -2.435 -1.040 -1.248", "H -0.081 2.500 2.205", "H 1.529 2.274 2.082", "H 2.762 0.526 1.210", "H 2.522 -0.361 -0.155", "H 0.594 2.308 -1.355", "H -1.985 -0.835 -2.108", "H -3.756 1.179 1.799", "H -2.747 -0.999 1.876", "H -1.835 0.780 3.184", "H -1.849 1.794 0.082", "H 2.339 -2.713 -0.808", "H 2.736 1.276 -0.244", "H -1.690 -1.946 -0.670", "H -0.437 -1.869 0.491", "H -1.446 -3.142 0.533", "H 2.387 -1.648 -1.928", "H 1.006 -1.055 1.650", "H -2.179 -0.251 -0.671", "H 0.608 1.175 2.890"]}, "notes_on_the_results": {"doubts": ["A side branch leads to intermediate 5, with another of the molecules bound to the centre. By our calculation of a like case, in which that molecule is the etchant, breaking the named bond from there, or one like it, is easier than returning to the path. That rival reaction may well be the main one, and the barrier leaves its branch out."]}, "run_times": ["search by a learned potential (OrbMol-v2) plus a model of solvation (34 atoms): 794 s on 32 vCPUs (AMD EPYC).", "convergence of saddles, with the descents to their ends, by B3LYP-D4 in C-PCM water, in PySCF, 16 runs (34 atoms): 533 to 1,577 s each on 16 vCPUs (AMD EPYC, Intel Xeon).", "relaxation of the lowest candidates by B3LYP-D4 in C-PCM water, in PySCF, 13 runs (34 atoms): 58 to 966 s each on 16 vCPUs (AMD EPYC, Intel Xeon).", "vibrations by B3LYP-D4 in C-PCM water, in PySCF, 21 runs (34 atoms): 1,105 to 3,739 s each on 32 vCPUs (AMD EPYC, Intel Xeon).", "def2-TZVPD single points in PySCF, in four functionals in SMD water, and in ωB97M-V also in C-PCM and a vacuum, 24 runs (34 atoms): 926 to 1,743 s each on 8 vCPUs (AMD EPYC, Intel Xeon).", "search by a learned potential (OrbMol-v2) plus a model of solvation, 5 runs (11 to 19 atoms): 59 to 861 s each on 16 vCPUs (AMD EPYC, Intel Xeon).", "relaxation of the lowest candidates by B3LYP-D4 in C-PCM water, in PySCF, 4 runs (3 to 15 atoms): 17 to 186 s each on 4 vCPUs (AMD EPYC).", "vibrations by B3LYP-D4 in C-PCM water, in PySCF, 3 runs (15 to 19 atoms): 123 to 289 s each on 16 vCPUs (AMD EPYC).", "relaxation of the lowest candidates by B3LYP-D4 in C-PCM water, in PySCF, 5 runs (19 atoms): 45 to 257 s each on 8 vCPUs (AMD EPYC, Intel Xeon).", "def2-TZVPD single points in PySCF, in four functionals in SMD water, and in ωB97M-V also in C-PCM and a vacuum, 6 runs (3 to 19 atoms): 18 to 409 s each on 4 vCPUs (AMD EPYC, Intel Xeon).", "search by a learned potential (OrbMol-v2) plus a model of solvation, 2 runs (3 to 7 atoms): 10 to 22 s each on 4 vCPUs (AMD EPYC).", "vibrations by B3LYP-D4 in C-PCM water, in PySCF, 3 runs (3 to 11 atoms): 7 to 155 s each on 4 vCPUs (AMD EPYC)."]}